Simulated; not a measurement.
{"formula": "C14H6BiClN2O4", "space_group": "P-1", "property": "electric field gradients and quadrupole couplings", "method": {"name": "r²SCAN+rVV10", "program": "dft", "known_error": "In our tests on 74 crystals, 83 quadrupole couplings of various elements lay typically 10% from the measured ones, and within 25% four times in five, though small ones can be far off."}, "notes": ["The gradients are for atoms at rest. Vzz is the tensor's principal value of largest size. A coupling is the size of eQVzz/h, for the isotope's tabulated quadrupole moment Q (Stone, IAEA, INDC(NDS)-0833, 2021, and for Bi arXiv:2503.19488). A site's number counts its element's sites in the structure's order. The gradients are calculated with harder PAW data than usual, which can change the gradients at elements other than Bi by about a tenth.", "Spin–orbit coupling is left out, which can move the gradients at and beside Bi. In our tests it moved some heavy elements' by next to nothing, and Bi's in Bi₂Se₃ by over half.", "Our tests had no ²H, and no ¹⁴N in a molecule. Where water or a CH₃, NH₃ or NH₄ group turns, a measured coupling is an average, and can be far smaller.", "The remaining notes are on the crystal's structure and ground state.", "The gap in r²SCAN+rVV10 is typically 20 to 30% too narrow, by our tests."], "values": {"sites": {"Bi": {"Vzz_1e21_V_per_m2": -24.6, "asymmetry": 0.56, "Vzz_axis": "towards a neighbouring Cl", "isotope": "209Bi", "quadrupole_coupling_size_MHz": 251, "highest_NQR_line_MHz": 40.8}, "C1": {"Vzz_1e21_V_per_m2": 4.43, "asymmetry": 0.13}, "C2": {"Vzz_1e21_V_per_m2": 3.85, "asymmetry": 0.36}, "C3": {"Vzz_1e21_V_per_m2": 3.71, "asymmetry": 0.34}, "C4": {"Vzz_1e21_V_per_m2": 4.29, "asymmetry": 0.46}, "C5": {"Vzz_1e21_V_per_m2": 4.76, "asymmetry": 0.17}, "C6": {"Vzz_1e21_V_per_m2": 3.67, "asymmetry": 0.16}, "C7": {"Vzz_1e21_V_per_m2": 3.48, "asymmetry": 0.5}, "C8": {"Vzz_1e21_V_per_m2": 3.65, "asymmetry": 0.14}, "C9": {"Vzz_1e21_V_per_m2": 4.62, "asymmetry": 0.14}, "C10": {"Vzz_1e21_V_per_m2": 4.28, "asymmetry": 0.26}, "C11": {"Vzz_1e21_V_per_m2": 3.33, "asymmetry": 0.56}, "C12": {"Vzz_1e21_V_per_m2": 3.97, "asymmetry": 0.19}, "C13": {"Vzz_1e21_V_per_m2": 2.91, "asymmetry": 0.71}, "C14": {"Vzz_1e21_V_per_m2": 2.89, "asymmetry": 0.71}, "O1": {"Vzz_1e21_V_per_m2": -11.2, "asymmetry": 0.71, "isotope": "17O", "quadrupole_coupling_size_MHz": 6.93, "highest_NQR_line_MHz": 1.92}, "O2": {"Vzz_1e21_V_per_m2": -13.9, "asymmetry": 0.33, "isotope": "17O", "quadrupole_coupling_size_MHz": 8.59, "highest_NQR_line_MHz": 2.53}, "O3": {"Vzz_1e21_V_per_m2": 9.75, "asymmetry": 0.5, "isotope": "17O", "quadrupole_coupling_size_MHz": 6.03, "highest_NQR_line_MHz": 1.73}, "O4": {"Vzz_1e21_V_per_m2": -14.1, "asymmetry": 0.09, "isotope": "17O", "quadrupole_coupling_size_MHz": 8.74, "highest_NQR_line_MHz": 2.62}, "N1": {"Vzz_1e21_V_per_m2": -6.85, "asymmetry": 0.14, "isotope": "14N", "quadrupole_coupling_size_MHz": 3.39, "highest_NQR_line_MHz": 2.66}, "N2": {"Vzz_1e21_V_per_m2": -6.82, "asymmetry": 0.16, "isotope": "14N", "quadrupole_coupling_size_MHz": 3.37, "highest_NQR_line_MHz": 2.66}, "H1": {"Vzz_1e21_V_per_m2": 2.65, "asymmetry": 0.05, "isotope": "2H", "quadrupole_coupling_size_MHz": 0.183, "highest_NQR_line_MHz": 0.14}, "H2": {"Vzz_1e21_V_per_m2": 2.72, "asymmetry": 0.06, "isotope": "2H", "quadrupole_coupling_size_MHz": 0.188, "highest_NQR_line_MHz": 0.144}, "H3": {"Vzz_1e21_V_per_m2": 2.58, "asymmetry": 0.02, "isotope": "2H", "quadrupole_coupling_size_MHz": 0.178, "highest_NQR_line_MHz": 0.134}, "H4": {"Vzz_1e21_V_per_m2": 2.7, "asymmetry": 0.04, "isotope": "2H", "quadrupole_coupling_size_MHz": 0.187, "highest_NQR_line_MHz": 0.142}, "H5": {"Vzz_1e21_V_per_m2": 2.59, "asymmetry": 0.03, "isotope": "2H", "quadrupole_coupling_size_MHz": 0.179, "highest_NQR_line_MHz": 0.135}, "H6": {"Vzz_1e21_V_per_m2": 2.72, "asymmetry": 0.03, "isotope": "2H", "quadrupole_coupling_size_MHz": 0.188, "highest_NQR_line_MHz": 0.142}, "Cl": {"Vzz_1e21_V_per_m2": 15.8, "asymmetry": 0.05, "isotope": "35Cl", "quadrupole_coupling_size_MHz": 31.3, "highest_NQR_line_MHz": 15.6}}}, "structure": {"cell": {"a": 8.599, "b": 8.983, "c": 9.752, "alpha": 110.34, "beta": 115.43, "gamma": 92.33}, "sites": [["Bi", "2i", 0.1267, 0.3091, 0.0251], ["C", "2i", 0.1542, 0.9264, 0.9367], ["C", "2i", 0.1452, 0.548, 0.4615], ["C", "2i", 0.1688, 0.7132, 0.5278], ["C", "2i", 0.2663, 0.7147, 0.2567], ["C", "2i", 0.2675, 0.3002, 0.4667], ["C", "2i", 0.282, 0.4698, 0.5304], ["C", "2i", 0.3393, 0.0107, 0.0744], ["C", "2i", 0.3316, 0.8143, 0.6669], ["C", "2i", 0.3676, 0.9857, 0.7357], ["C", "2i", 0.4111, 0.2372, 0.5356], ["C", "2i", 0.4314, 0.6558, 0.3311], ["C", "2i", 0.4675, 0.9265, 0.136], ["C", "2i", 0.4449, 0.5671, 0.6682], ["C", "2i", 0.4692, 0.7407, 0.7374], ["O", "2i", 0.0582, 0.0134, 0.8751], ["O", "2i", 0.1063, 0.7767, 0.8939], ["O", "2i", 0.1308, 0.6012, 0.1369], ["O", "2i", 0.2648, 0.8596, 0.31], ["N", "2i", 0.3724, 0.1718, 0.1356], ["N", "2i", 0.4168, 0.4961, 0.2665], ["H", "2i", 0.0225, 0.4729, 0.3529], ["H", "2i", 0.0647, 0.7701, 0.4713], ["H", "2i", 0.1451, 0.2194, 0.3615], ["H", "2i", 0.2656, 0.0481, 0.687], ["H", "2i", 0.4045, 0.1075, 0.4865], ["H", "2i", 0.4351, 0.7945, 0.081], ["Cl", "2i", 0.2504, 0.3595, 0.8475]], "relaxed_in": "r²SCAN+rVV10", "starting_structure": "a measured one from the Crystallography Open Database"}, "ground_state": {"method": "r²SCAN+rVV10", "program": "dft", "energy_above_hull_meV_per_atom": 195, "magnetic_order": "none"}, "notes_on_the_results": {"notes": ["By Löwdin's projections, Bi's p orbital along the axis of Vzz holds 0.57 electrons, and the two across it 0.51 each on average. These counts move charge from anions to cations, so they compare only between sites with like neighbours, and to about 0.03 electron. In our tests an imbalance of under 0.2 electron followed the gradient poorly.", "The remaining notes are on the crystal's structure and ground state.", "Its volume ends 7% smaller than in the measured structure from which it began. The calculation leaves out thermal and zero-point expansion."]}, "run_times": {"this_property": ["r²SCAN+rVV10 single point with electric field gradients (56 atoms, 72 k-points, 800 eV cutoff): 78 s on 16 vCPUs (AMD EPYC).", "r²SCAN+rVV10 single point (56 atoms, 72 k-points): 48 s on 16 vCPUs (AMD EPYC).", "Together these used 34 vCPU-minutes."]}}